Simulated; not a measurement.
{"formula": "Y2NiAuAl6", "space_group": "P4mm", "property": "orbital make-up of the electronic states", "method": {"name": "r²SCAN, with Löwdin's projections of the states", "program": "our DFT code", "known_error": "In our tests on 61 crystals, our DFT code and VASP agreed within 0.05 eV on a centre and 1 point on a share nine times in ten, but another choice of orbitals often changes a share by 10 to 60% of itself, and typically moves a centre by 0.1 eV, or by 0.3 for an early metal's d and 0.7 for a metal's p."}, "notes": ["Our DFT code projects the states on free atoms' orbitals, made orthogonal by Löwdin's method, and our own script averages over energy, so counts and shares are approximate.", "A shell's centre is the mean energy of the middle 80% of its filled states, over all its element's atoms, and its marks are the means around their 10% and 90% points. Its count includes its share of the bonds, so a formally empty shell has one too.", "Energies are from the Fermi level, and states are counted down to −12 eV, or −17 for Y 4d and Al 3p. A shell may have gaps between its marks, so its centre is a mean and needn't be a level. Weight in a distant band can pull a mark far out, and the centre too.", "Densities of states are of both spins, and are converged to about 5%, except beside narrow peaks and in dips. Those at the Fermi level are averaged over about 0.1 eV, so beside a steep edge they take in its tail.", "The rest of the states lies in shells that aren't named, such as most elements' outer s, or in no orbital, as between the atoms. Most metals' empty p shells aren't projected on, so their neighbours' counts and shares take in part of that weight.", "The d shell of Y is wide enough to take in part of the neighbours' states, so its weight in the filled states and at the Fermi level can be too high.", "These states are calculated without spin–orbit coupling, which would split Au 5d."], "values": {"filled_shells": {"Y 4d": {"electrons_per_atom": 2.2, "centre_eV": -2.12, "lower_mark_eV": -6.0, "upper_mark_eV": -0.3}, "Ni 3d": {"electrons_per_atom": 8.9, "centre_eV": -2.04, "lower_mark_eV": -3.0, "upper_mark_eV": -1.0}, "Au 5d": {"electrons_per_atom": 9.5, "centre_eV": -5.94, "lower_mark_eV": -6.8, "upper_mark_eV": -4.6}, "Al 3p": {"electrons_per_atom": 2.3, "centre_eV": -3.23, "lower_mark_eV": -7.3, "upper_mark_eV": -0.7}}, "states_at_the_fermi_level_per_eV_per_atom": 0.36, "mean_states_per_eV_per_atom_in_ranges_from_the_fermi_level": {"−1.5 to 0 eV": 0.56, "−0.3 to 0 eV": 0.38, "0 to 0.3 eV": 0.3, "0 to 1.5 eV": 0.29}, "shares_at_the_fermi_level_percent": {"Al 3p": 40, "Y 4d": 37, "Ni 3d": 9, "Au 5d": 2, "the rest": 12}, "states_at_the_fermi_level_per_eV_per_atom_of_its_element": {"Y 4d": 0.65, "Ni 3d": 0.32, "Au 5d": 0.065, "Al 3p": 0.24}}, "structure": {"cell": {"a": 4.168, "c": 10.694}, "sites": [["Y", "1a", 0, 0, 0], ["Y", "1b", 0.5, 0.5, 0.4802], ["Ni", "1a", 0, 0, 0.3495], ["Au", "1b", 0.5, 0.5, 0.8594], ["Al", "1a", 0, 0, 0.5638], ["Al", "1b", 0.5, 0.5, 0.0883], ["Al", "2c", 0.5, 0, 0.2458], ["Al", "2c", 0.5, 0, 0.7241]], "relaxed_in": "r²SCAN", "starting_structure": "a calculated one, made by putting other elements into a structure from the Materials Project or the Crystallography Open Database and relaxing it with the learned potential PET-OMat"}, "ground_state": {"method": "r²SCAN", "program": "our DFT code", "energy_above_hull_meV_per_atom": 31, "magnetic_order": "none"}, "notes_on_the_results": {"notes": ["Within 1.5 eV of the Fermi level the density of states, per eV and atom and averaged over about 0.1 eV, is highest (0.78) at the lower end of that range. Within 1.5 eV of the Fermi level it is lowest (0.18) at +0.80 eV."]}, "run_times": {"this_property": ["Our DFT code, r²SCAN single point with density of states (10 atoms, 324 k-points, 1,536-point k-mesh for the density of states): 21 s on 16 vCPUs (AMD EPYC)."]}}